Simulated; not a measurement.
{"material": "amorphous Y₂O₃", "defect": "Ta in place of Y", "method": "These results are calculated by density functional theory, in the hybrid HSE06 unless a key names another functional. The film is modelled by 6 periodic cells, with no surface, which were chosen from 12 for a low energy and a wide gap. First the learned potential PET-MAD-S 1.6 quenched them from the melt at about 600 K/ps, with springs to keep hot anions from pairing. r²SCAN then aged each by keeping whichever of over 100 local disturbances lowered it, and r²SCAN+rVV10 relaxed it to zero stress. Plain r²SCAN then relaxed its atoms once more. Each site is a random Y atom of a cell. The film only relaxes about the defect, and isn't melted or annealed with it, so an impurity that was there during growth may be bonded otherwise. Our plane-wave PAW DFT code relaxed each charge at fixed volume and spin, first in r²SCAN (500 eV) from distorted starts and from the neighbouring charges' structures, and then in HSE06 (450 eV) from the best of those, at the k-point (¼, ¼, ¼), with Γ too for the band edges. Spin–orbit coupling and zero-point motion are left out. Charged cells have Kumagai and Oba's correction, and vertical levels that of Gake et al., both in our own code, with the film's dielectric constants from perturbation theory in r²SCAN, at Γ in one to three of its cells.", "known_error": "In our tests, mostly on vacancies, H and main-group guests in oxides and nitrides, a site's thermodynamic level in HSE06 moved by 0.05 eV in VASP at the same structures (root mean square), by 0.2 in a cell four times as large, and by 0.2 with 60% more starts, which moved a mean of six sites by 0.1. Most hardly moved, and a few by 1 eV or more. Those starts moved HSE06's vertical levels by 0.4 eV, and formation energies in both HSE06 and r²SCAN by 0.2, apart from two sites in Si₃N₄. Where we compared them, HSE06's gaps of such cells lay from about 1.5 eV under measured ones (SiO₂ and AlN) to about 1 over (Nb₂O₅), so whether a level near an edge is in a real film's gap isn't settled.", "check_against_measurements": "In HSE06, eleven vertical levels in amorphous oxides were 0.9 eV from measured absorption, photoemission and detrapping energies (root mean square), which misses our bar of 0.6, though an absorption also has the attraction that these leave out. The error in a change was 1.2 eV, against 2.1 for predicting none. HSE06's thermodynamic levels in two silicate glasses failed against redox potentials in melts: under 80% of pairs were in order, and changes were worse than predicting none. A melt compensates each charge and these cells don't, and the errors follow the defect's charge, by about 1 eV for each unit.", "definitions": "A level is the Fermi level at which two relaxed charges are equal in energy, whatever barrier lies between them. A vertical level keeps the atoms of its first charge, and has no attraction between electron and hole. Each method's edges are its own highest filled and lowest empty levels of the same cell with nothing added. They can be tail states, and they and the film's own traps can lie on the miscoordinated atoms that a fast quench leaves. U is the level at which a charge gains an electron less that at which it loses one. It is given only at sites where every carrier is on or beside the defect, and the spin on the Ta changes in both steps with no bond between anions made or broken, so its mean needn't be the difference of the mean levels. A carrier counts as spread if under about half of it lies in a sphere of 15 atoms' volume. So small a cell can't hold a shallow, hydrogen-like state. A state with no unpaired electron is spin-restricted. Each method has its own state of each charge, which is the lowest that it found, except that one with a spread carrier has to be 0.7 eV lower to count, and one with a carrier trapped elsewhere 0.5 eV. Charges that weren't tried can be lower, as the film itself can trap further carriers. A bond is any contact within 0.45 Å of the covalent radii's sum that no third atom bridges at over 80°. Formation energies have the Fermi level at the method's own valence edge, and exchange atoms with bcc Ta and hcp Y. They leave out what the glass itself gained, where undoing the defect shows a gain. If the Ta held all the change, its formal valence would be the charge plus 3. An atom's spin or share is that in its Voronoi cell.", "charges_tried": ["+2", "+1", "0", "−1"], "site": "5 of 6", "place_angstrom": [5.53, 5.09, 10.64], "bonds_of_the_Y_that_was_there_in_r2scan": "O at 2.18, O at 2.20, O at 2.22, O at 2.23, O at 2.25 Å", "the_host_cells_atoms_by_number_of_bonds_in_r2scan": {"O": {"3": 5, "4": 52, "5": 5, "6": 1}, "Y": {"5": 7, "6": 26, "7": 9}}, "structure_before_relaxing_made_from_the_r2scan_host": {"lattice_angstrom": [[11.606, -0.071, -0.115], [-0.07, 11.748, 0.019], [-0.113, 0.019, 11.492]], "positions_angstrom": {"O1": [10.02, 11.46, 0.29], "O2": [5.83, 6.68, 4.53], "O3": [5.12, 6.99, 0.14], "O4": [5.86, 2.16, 5.34], "O5": [7.75, 8.79, 0.05], "O6": [5.95, 8.96, 6.65], "O7": [10.16, 11.5, 8.87], "O8": [7.33, 9.49, 8.81], "O9": [3.07, 3.75, 8.38], "O10": [5.1, 6.6, 9.06], "O11": [9.35, 2.87, 2.49], "O12": [8.07, 8.99, 4.51], "O13": [7.64, 5.45, 11.16], "O14": [9.3, 3.18, 8.11], "O15": [1.24, 4.76, 2.59], "O16": [7.51, 0.63, 9.1], "O17": [7.93, 6.79, 2.24], "O18": [1.16, 11.25, 11.47], "O19": [6.03, 9.17, 2.44], "O20": [0.23, 3.73, 6.17], "O21": [3.71, 4.1, 11.32], "O22": [0.75, 6.33, 7.71], "O23": [4.55, 1.02, 8.85], "O24": [3.56, 6.6, 2.32], "O25": [1.36, 7.39, 4.32], "O26": [1.28, 2.33, 0.4], "O27": [5.48, 4.69, 6.63], "O28": [10.47, 6.17, 4.54], "O29": [8.05, 6.95, 6.63], "O30": [3.5, 7.1, 6.79], "O31": [1.9, 6.81, 10.3], "O32": [2.93, 2.12, 5.91], "O33": [4.46, 9.83, 8.83], "O34": [0.55, 2.98, 9.22], "O35": [1.55, 0.53, 8.9], "O36": [5.76, 4.65, 2.21], "O37": [11.71, 2.28, 3.41], "O38": [7.71, 11.38, 6.36], "O39": [3.32, 11.13, 2.91], "O40": [9.93, 2.49, 11.21], "O41": [8.01, 4.54, 4.17], "O42": [1.34, 8.44, 1.75], "O43": [7.36, 2.76, 0.34], "O44": [10.38, 8.77, 10.64], "O45": [3.64, 4.59, 4.29], "O46": [10.52, 8.72, 7.36], "O47": [6.99, 11.58, 0.38], "O48": [9.33, 1.84, 5.33], "O49": [1.23, 9.65, 5.9], "O50": [4.47, 11.13, 6.07], "O51": [4.02, 9.57, 11.51], "O52": [10.23, 5.37, 1.35], "O53": [5.89, 11.7, 3.49], "O54": [3.1, 2.28, 2.96], "O55": [11.45, 0.51, 6.31], "O56": [3.75, 8.88, 4.64], "O57": [10.14, 8.36, 1.98], "O58": [1.7, 9.36, 8.74], "O59": [6.21, 3.4, 9.33], "O60": [-1.37, 5.92, 9.82], "O61": [0.49, 11.15, 2.89], "O62": [3.98, 0.79, 0.1], "O63": [8.89, 11.62, 3.09], "Y64": [11.05, 4.48, 8.16], "Y65": [1.29, 2.04, 7.31], "Y66": [5.9, 6.76, 6.98], "Y67": [10.87, 0.44, 4.15], "Y68": [3.0, 7.7, 0.5], "Y69": [3.5, 4.34, 1.99], "Y70": [5.75, 9.66, 4.62], "Y71": [9.14, 1.1, 7.5], "Y72": [5.92, 11.11, 7.82], "Y73": [2.93, 10.94, 10.0], "Y74": [8.73, 1.19, 1.16], "Y75": [2.66, 2.59, 10.25], "Y76": [5.09, 10.95, 1.5], "Y77": [8.31, 9.07, 6.86], "Y78": [11.31, 3.44, 1.38], "Y79": [1.81, 3.44, 4.46], "Y80": [5.71, 8.55, 10.22], "Y81": [5.97, 1.46, 10.52], "Y82": [1.9, 9.57, 3.72], "Y83": [8.55, 10.51, 10.28], "Y84": [10.03, 3.69, 4.56], "Y85": [9.22, 7.06, 0.11], "Y86": [4.16, 0.9, 4.5], "Y87": [3.44, 6.72, 4.57], "Y88": [11.41, 0.99, 10.36], "Y89": [11.44, 9.84, 0.88], "Y90": [0.03, 6.72, 2.7], "Y91": [8.31, 6.74, 4.47], "Y92": [8.25, 9.46, 2.32], "Y93": [2.88, 5.96, 8.52], "Y94": [5.84, 4.29, 4.56], "Y95": [0.21, 10.6, 7.73], "Y96": [4.86, 2.85, 7.46], "Y97": [8.44, 3.7, 10.05], "Y98": [0.1, 7.53, 6.05], "Y99": [5.78, 7.0, 2.2], "Y100": [7.98, 4.49, 1.81], "Y101": [2.11, 0.73, 1.7], "Y102": [7.55, 0.89, 4.58], "Y103": [3.33, 9.3, 6.91], "Y104": [0.04, 7.68, 9.42], "Ta105": [5.53, 5.09, 10.64]}}, "gap_in_hse06_ev": 5.01, "gap_in_r2scan_ev": 3.98, "levels": [{"charges": "+2/+1", "above_valence_edge_in_hse06_ev": 4.25, "below_conduction_edge_in_hse06_ev": 0.76, "above_valence_edge_in_r2scan_ev": 3.45}, {"charges": "+1/0", "above_valence_edge_in_hse06_ev": 4.22, "below_conduction_edge_in_hse06_ev": 0.79, "above_valence_edge_in_r2scan_ev": 3.52}, {"charges": "0/−1", "above_valence_edge_in_hse06_ev": 4.94, "below_conduction_edge_in_hse06_ev": 0.07, "above_valence_edge_in_r2scan_ev": 4.0}, {"charges": "+2/0", "above_valence_edge_in_hse06_ev": 4.24, "below_conduction_edge_in_hse06_ev": 0.77, "above_valence_edge_in_r2scan_ev": 3.49}], "vertical_levels": [{"from_charge": "+1", "to_charge": "+2", "above_valence_edge_in_hse06_ev": 2.48, "below_conduction_edge_in_hse06_ev": 2.53}, {"from_charge": "0", "to_charge": "+1", "above_valence_edge_in_hse06_ev": 2.82, "below_conduction_edge_in_hse06_ev": 2.19}], "u_by_charge_in_hse06_ev": {"+1": -0.03, "0": 0.71}, "states_in_hse06": [{"charge": "+2", "unpaired_electrons": 0, "lowest_of_the_charges_tried_at_fermi_levels": "below 4.24 eV", "formation_energy_in_r2scan_ev": -3.12, "correction_included_in_hse06_ev": 0.39, "bonds_of_the_added_Ta": "O at 1.89, O at 1.90, O at 1.93, O at 1.95, O at 2.04 Å", "unpaired_electrons_tried_in_either_method": [0], "starts": {"HSE06": 2, "r²SCAN": 11}, "largest_force_ev_per_angstrom": 0.011, "relaxed_positions_of_atoms_that_moved_over_0.15_angstrom": {"O9": [2.81, 3.62, 8.4], "O10": [5.16, 6.38, 9.09], "O11": [9.52, 2.95, 2.5], "O13": [7.41, 5.56, 11.15], "O14": [8.87, 3.4, 8.0], "O16": [7.66, 0.64, 9.21], "O20": [0.22, 3.66, 5.97], "O21": [4.05, 4.28, 11.2], "O23": [4.84, 1.26, 8.78], "O26": [1.44, 2.42, 0.23], "O27": [5.32, 4.69, 6.61], "O34": [-0.34, 2.5, 8.65], "O35": [1.82, 0.84, 9.12], "O37": [12.0, 2.0, 3.07], "O43": [7.54, 2.82, 0.37], "O49": [1.25, 9.5, 5.91], "O54": [3.23, 2.3, 2.87], "O55": [11.61, 0.38, 6.22], "O59": [6.22, 3.73, 9.56], "O60": [-1.45, 5.67, 9.71], "O61": [0.43, 11.0, 2.94], "O62": [4.2, 0.8, -0.03], "Y64": [10.79, 4.38, 7.83], "Y71": [9.29, 1.26, 7.62], "Y75": [2.99, 2.41, 10.28], "Y78": [11.39, 3.49, 1.25], "Y81": [6.17, 1.52, 10.56], "Y85": [9.12, 7.19, 0.28], "Y92": [8.22, 9.63, 2.37], "Y93": [2.75, 5.85, 8.47], "Y95": [0.15, 10.45, 7.66], "Y96": [4.64, 2.8, 7.24], "Y97": [8.62, 3.89, 10.09], "Y101": [1.92, 0.8, 1.84], "Y104": [-0.12, 7.45, 9.43], "Ta105": [5.59, 5.22, 10.54]}}, {"charge": "+1", "unpaired_electrons": 1, "carriers": "on or beside the defect", "formation_energy_in_r2scan_ev": 0.33, "correction_included_in_hse06_ev": 0.09, "bonds_of_the_added_Ta": "O at 1.90, O at 1.97, O at 1.99, O at 2.03, O at 2.09, Y at 3.47 Å", "atoms_with_most_spin": [{"atom": "Ta105", "spin": 0.5}, {"atom": "Y93", "spin": 0.14, "from_the_added_atom_angstrom": 3.5, "bonds": "O at 2.18, O at 2.19, O at 2.22, O at 2.25, Ta at 3.47 Å"}, {"atom": "O10", "spin": 0.12, "from_the_added_atom_angstrom": 2.0, "bonds": "Ta at 1.99, Y at 2.17, Y at 2.21 Å"}], "unpaired_electrons_tried_in_either_method": [1], "starts": {"HSE06": 1, "r²SCAN": 13}, "largest_force_ev_per_angstrom": 0.011, "relaxed_positions_of_atoms_that_moved_over_0.15_angstrom": {"O3": [5.07, 6.83, 0.06], "O9": [2.73, 3.58, 8.37], "O10": [5.81, 6.68, 9.16], "O11": [9.51, 2.97, 2.49], "O13": [7.44, 5.55, 11.15], "O14": [8.85, 3.42, 7.97], "O16": [7.66, 0.68, 9.21], "O20": [0.21, 3.66, 5.96], "O21": [4.0, 4.21, 11.25], "O22": [0.65, 6.2, 7.68], "O23": [4.81, 1.27, 8.78], "O26": [1.41, 2.39, 0.23], "O27": [5.31, 4.72, 6.65], "O34": [-0.37, 2.49, 8.64], "O35": [1.78, 0.81, 9.11], "O37": [11.99, 1.99, 3.06], "O38": [7.78, 11.43, 6.48], "O43": [7.52, 2.79, 0.39], "O44": [10.38, 8.63, 10.69], "O49": [1.25, 9.49, 5.92], "O55": [11.6, 0.37, 6.22], "O59": [6.2, 3.69, 9.6], "O60": [-1.45, 5.67, 9.7], "O61": [0.43, 10.99, 2.95], "O62": [4.18, 0.78, -0.02], "Y64": [10.76, 4.38, 7.84], "Y71": [9.27, 1.27, 7.62], "Y73": [2.88, 10.84, 10.11], "Y75": [2.97, 2.41, 10.29], "Y78": [11.38, 3.49, 1.24], "Y81": [6.15, 1.52, 10.57], "Y85": [9.1, 7.15, 0.26], "Y92": [8.21, 9.64, 2.34], "Y93": [2.71, 5.8, 8.48], "Y95": [0.16, 10.47, 7.68], "Y96": [4.61, 2.83, 7.26], "Y97": [8.54, 3.9, 10.08], "Y101": [1.91, 0.79, 1.85], "Y104": [-0.14, 7.45, 9.42], "Ta105": [5.5, 5.22, 10.47]}}, {"charge": "0", "unpaired_electrons": 0, "carriers": "on or beside the defect", "lowest_of_the_charges_tried_at_fermi_levels": "above 4.24 eV and below 4.94 eV", "formation_energy_in_r2scan_ev": 3.85, "bonds_of_the_added_Ta": "O at 1.91, O at 1.98, O at 2.00, O at 2.01, O at 2.53, Y at 3.27 Å", "other_minima": [{"uncorrected_energy_over_this_in_hse06_ev": 0.59, "unpaired_electrons": 2}], "unpaired_electrons_tried_in_either_method": [0, 2], "starts": {"HSE06": 4, "r²SCAN": 20}, "largest_force_ev_per_angstrom": 0.031, "relaxed_positions_of_atoms_that_moved_over_0.15_angstrom": {"O3": [5.05, 6.84, 0.01], "O9": [2.66, 3.56, 8.35], "O10": [6.16, 6.72, 9.23], "O11": [9.51, 2.96, 2.48], "O14": [8.8, 3.43, 7.94], "O16": [7.65, 0.71, 9.22], "O20": [0.2, 3.65, 5.95], "O21": [3.88, 4.25, 11.24], "O22": [0.56, 6.22, 7.65], "O23": [4.8, 1.27, 8.78], "O26": [1.4, 2.39, 0.23], "O30": [3.52, 7.06, 6.95], "O31": [1.73, 6.79, 10.24], "O34": [-0.41, 2.48, 8.62], "O35": [1.76, 0.81, 9.11], "O37": [11.99, 1.99, 3.06], "O43": [7.5, 2.75, 0.4], "O55": [11.61, 0.36, 6.2], "O58": [1.76, 9.52, 8.72], "O59": [6.13, 3.71, 9.64], "O60": [-1.46, 5.67, 9.7], "O61": [0.44, 10.99, 2.95], "O62": [4.16, 0.79, -0.02], "Y64": [10.71, 4.39, 7.83], "Y71": [9.25, 1.29, 7.63], "Y73": [2.88, 10.85, 10.11], "Y75": [2.95, 2.42, 10.28], "Y78": [11.38, 3.5, 1.24], "Y81": [6.13, 1.53, 10.58], "Y85": [9.12, 7.13, 0.28], "Y93": [2.65, 5.78, 8.5], "Y96": [4.6, 2.86, 7.28], "Y97": [8.48, 3.92, 10.09], "Y101": [1.91, 0.79, 1.84], "Y104": [-0.2, 7.45, 9.4], "Ta105": [5.31, 5.28, 10.34]}}, {"charge": "−1", "unpaired_electrons": 1, "carriers": "on or beside the defect", "lowest_of_the_charges_tried_at_fermi_levels": "above 4.94 eV", "formation_energy_in_r2scan_ev": 7.86, "correction_included_in_hse06_ev": 0.08, "bonds_of_the_added_Ta": "O at 1.90, O at 1.95, O at 2.03, O at 2.06, O at 2.52 Å", "atoms_with_most_spin": [{"atom": "Y69", "spin": 0.16, "from_the_added_atom_angstrom": 3.5, "bonds": "O at 2.21, O at 2.29, O at 2.30, O at 2.30, O at 2.34, O at 2.67 Å"}, {"atom": "Ta105", "spin": 0.16}, {"atom": "Y68", "spin": 0.11, "from_the_added_atom_angstrom": 3.8, "bonds": "O at 2.15, O at 2.21, O at 2.23, O at 2.26, O at 2.36 Å"}], "other_minima": [{"uncorrected_energy_over_this_in_hse06_ev": 0.52, "unpaired_electrons": 3}], "unpaired_electrons_tried_in_either_method": [1, 3], "starts": {"HSE06": 3, "r²SCAN": 19}, "largest_force_ev_per_angstrom": 0.033, "relaxed_positions_of_atoms_that_moved_over_0.15_angstrom": {"O3": [5.12, 6.66, 0.1], "O5": [7.66, 8.89, 0.11], "O9": [2.53, 3.57, 8.25], "O10": [5.28, 6.6, 9.09], "O11": [9.54, 2.97, 2.49], "O14": [8.93, 3.47, 7.9], "O16": [7.58, 0.72, 9.22], "O20": [0.21, 3.6, 5.92], "O21": [4.55, 3.54, 11.45], "O22": [0.65, 6.19, 7.65], "O23": [4.75, 1.34, 8.81], "O26": [1.39, 2.35, 0.21], "O27": [5.24, 4.74, 6.61], "O31": [1.82, 7.02, 10.1], "O34": [-0.4, 2.37, 8.6], "O35": [1.79, 0.82, 9.12], "O36": [5.83, 4.66, 2.37], "O37": [12.04, 1.94, 2.99], "O38": [7.74, 11.43, 6.5], "O43": [7.58, 2.83, 0.38], "O44": [10.36, 8.61, 10.67], "O47": [7.01, 11.71, 0.48], "O49": [1.22, 9.49, 5.86], "O51": [4.04, 9.37, 11.57], "O54": [3.24, 2.27, 2.85], "O55": [11.62, 0.32, 6.13], "O58": [1.76, 9.62, 8.61], "O59": [6.34, 3.78, 9.48], "O60": [-1.37, 5.63, 9.68], "O61": [0.45, 10.96, 2.9], "O62": [4.1, 0.66, 0.0], "Y64": [10.89, 4.32, 7.86], "Y68": [2.94, 7.48, 0.44], "Y69": [3.69, 4.32, 1.94], "Y71": [9.23, 1.3, 7.64], "Y72": [5.93, 11.24, 7.9], "Y75": [2.92, 2.53, 10.24], "Y78": [11.42, 3.5, 1.22], "Y79": [1.82, 3.35, 4.3], "Y81": [6.04, 1.67, 10.65], "Y85": [9.1, 7.17, 0.28], "Y92": [8.22, 9.6, 2.38], "Y95": [0.11, 10.46, 7.62], "Y96": [4.54, 2.87, 7.27], "Y97": [8.55, 3.97, 10.05], "Y101": [1.97, 0.76, 1.78], "Y104": [-0.17, 7.44, 9.37], "Ta105": [5.28, 5.04, 10.43]}}]}